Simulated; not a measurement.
{"material": "amorphous Sc₀.₇Ca₀.₃O₁.₁₆N₀.₁₃ on GaN", "family": "amorphous insulators on GaN and silicon carbide", "design": {"channel": "GaN", "host": "Sc", "guest": "Ca", "share": 0.3, "nitrogen": 0.1}, "what": "one cell of amorphous Sc₀.₇Ca₀.₃O₁.₁₆N₀.₁₃", "formula": "Ca14Sc32N6O53", "method": "Quenched from the melt with the learned potential PET-MAD, which also gave the vibrations, and relaxed with its cell in r²SCAN (our DFT code). The gap with vibrations is from one snapshot, so its difference from the gap at rest is noisy. A gap is at Γ. It passes over one filled level for every 20 anions, and up to as many empty ones that are spread over fewer than ten atoms. The optical permittivity is from r²SCAN in VASP.", "check_against_measurements": {"summary": "Barriers for holes were compared with 18 photoemission values from three groups, mostly of simple oxides on GaN. A change of insulator within one group's values was 0.63 eV off, against 1.03 eV for predicting no change, but among the metal oxides alone it was hardly better than predicting no change. Barriers for electrons failed the same check (1.6 eV off, no better than no change), and oxynitrides, the interface's own dipole and the other properties are unchecked.", "properties": {"barrier for holes": {"bar": "missed, with an error in a change of 0.63 eV, where 0.5 was allowed and predicting no change gives 1.03", "least_change_taken_as_resolved": "0.65 eV"}}, "failed": {"barrier for electrons": "an error in a change of 1.63 eV, against a bar of 0.50 and 1.60 for predicting no change"}}, "known_limit": "Against 12 measured cases on GaN and SiC, ten of this method's conduction edges were within about 0.8 eV, as often high as low. MgO's was about 3 eV too low, and that of an oxide of Al and Ti 1.5 eV too high. So a change in the barrier for electrons between insulators was no better than predicting none.", "caveats": ["By our own rule, a cell is partly crystallised if its cations' strongest Bragg peak is over half a perfect crystal's. Glassy ones have 0.15 to 0.4 of it, and some lie between.", "The hybrid's gaps of these glasses can miss those of real films by about 2 eV either way. Silica's is 9.9 eV against a measured 8.9 (Afanas'ev and Stesmans, 2000), and MgO's barriers on GaN are 2.3 eV for holes and 0.1 for electrons, against a measured 1.2 and 2.8 (Supardan and colleagues, 2019)."], "quench_ps": 14.1, "partly_crystallised": false, "gap_ev": {"r2scan": 3.305, "hse06": 4.11, "dielectric_dependent_pbe0": 4.91, "dielectric_dependent_pbe0_with_vibrations": 4.681}, "cations": {"Ca": {"anions_around": 6.0, "median_bond_angstrom": 2.383}, "Sc": {"anions_around": 5.219, "median_bond_angstrom": 2.083}}, "largest_force_left_ev_angstrom": 0.034, "structure_from_learned_potential": {"lattice_angstrom": [[11.427, 0.0, 0.0], [0.0, 11.427, 0.0], [0.0, 0.0, 11.427]], "sites_fractional": [["O", 0.2967, 0.0952, 0.4425], ["O", 0.4766, 0.0231, 0.2008], ["O", 0.5616, 0.0334, 0.4508], ["Sc", 0.412, 0.18, 0.1337], ["O", 0.4316, 0.8879, 0.9644], ["O", 0.2041, 0.8621, 0.435], ["Sc", 0.1944, 0.4, 0.7111], ["Sc", 0.1918, 0.6912, 0.4472], ["Sc", 0.6341, 0.0902, 0.2877], ["O", 0.4577, 0.3262, 0.0371], ["Sc", 0.591, 0.6363, 0.0931], ["O", 0.0208, 0.928, 0.2597], ["N", 0.5007, 0.7556, 0.197], ["Sc", 0.0502, 0.4381, 0.4621], ["Sc", 0.2616, 0.273, 0.4225], ["O", 0.2176, 0.4176, 0.5245], ["Ca", 0.0584, 0.8263, 0.8825], ["Sc", 0.5171, 0.3596, 0.3647], ["O", 0.6103, 0.8639, 0.665], ["O", 0.0181, 0.6395, 0.9067], ["Ca", 0.6462, 0.3637, 0.1171], ["Ca", 0.6835, 0.7006, 0.7554], ["Sc", 0.5209, 0.2519, 0.8944], ["Sc", 0.8594, 0.6555, 0.992], ["N", 0.8121, 0.8521, 0.452], ["O", 0.6845, 0.7704, 0.0075], ["Sc", 0.7976, 0.9033, 0.9628], ["O", 0.5443, 0.5031, 0.484], ["O", 0.5324, 0.1764, 0.7012], ["N", 0.8057, 0.1029, 0.3606], ["Ca", 0.9346, 0.2802, 0.0335], ["O", 0.5599, 0.4107, 0.8166], ["O", 0.0551, 0.7922, 0.6792], ["O", 0.944, 0.0653, 0.9258], ["Sc", 0.932, 0.318, 0.6666], ["O", 0.4264, 0.2789, 0.502], ["Ca", 0.0707, 0.7334, 0.1893], ["N", 0.0313, 0.6136, 0.3938], ["O", 0.6893, 0.0234, 0.896], ["Ca", 0.3708, 0.5392, 0.5595], ["O", 0.3754, 0.4027, 0.7009], ["O", 0.5013, 0.7795, 0.4643], ["O", 0.3316, 0.6151, 0.3717], ["Sc", 0.8565, 0.5121, 0.2257], ["Sc", 0.1164, 0.5263, 0.9972], ["Ca", 0.3378, 0.7399, 0.0521], ["Ca", 0.7447, 0.1693, 0.5405], ["O", 0.1043, 0.2513, 0.7205], ["O", 0.7418, 0.5429, 0.0916], ["O", 0.937, 0.8407, 0.0538], ["Sc", 0.7372, 0.4108, 0.8356], ["O", 0.5311, 0.497, 0.2334], ["Sc", 0.6425, 0.879, 0.497], ["Sc", 0.5375, 0.3429, 0.6368], ["O", 0.9659, 0.585, 0.1173], ["O", 0.3762, 0.9512, 0.6487], ["Sc", 0.501, 0.6391, 0.3446], ["Sc", 0.1921, 0.8879, 0.6323], ["N", 0.8908, 0.3485, 0.4829], ["O", 0.8896, 0.3159, 0.8422], ["O", 0.3262, 0.2989, 0.2543], ["O", 0.2782, 0.7162, 0.6041], ["Sc", 0.0581, 0.0946, 0.759], ["Ca", 0.1073, 0.0344, 0.4092], ["O", 0.1827, 0.9827, 0.8192], ["O", 0.2118, 0.609, 0.1105], ["O", 0.4815, 0.6451, 0.7297], ["O", 0.4565, 0.5863, 0.9967], ["Sc", 0.8025, 0.1462, 0.8513], ["O", 0.0334, 0.4613, 0.6533], ["Ca", 0.3847, 0.9149, 0.3471], ["Sc", 0.4311, 0.1024, 0.5552], ["O", 0.0721, 0.015, 0.6027], ["Sc", 0.1523, 0.2471, 0.1845], ["O", 0.799, 0.6149, 0.5955], ["O", 0.1089, 0.363, 0.0653], ["O", 0.8372, 0.3433, 0.1974], ["Sc", 0.9121, 0.2429, 0.3252], ["Sc", 0.847, 0.9443, 0.2983], ["O", 0.1798, 0.8774, 0.0475], ["O", 0.7624, 0.5744, 0.359], ["Sc", 0.8677, 0.6809, 0.4495], ["O", 0.0004, 0.1522, 0.1657], ["Sc", 0.2899, 0.9994, 0.9655], ["O", 0.8491, 0.8184, 0.8203], ["O", 0.7103, 0.9635, 0.1793], ["O", 0.6934, 0.2661, 0.9462], ["O", 0.2347, 0.4985, 0.8588], ["O", 0.2368, 0.1078, 0.1044], ["Sc", 0.5587, 0.8966, 0.1028], ["Ca", 0.5212, 0.9879, 0.8079], ["Sc", 0.4171, 0.5203, 0.8365], ["Ca", 0.9555, 0.6236, 0.7247], ["O", 0.6457, 0.3083, 0.4614], ["Ca", 0.3539, 0.4689, 0.1405], ["Sc", 0.4397, 0.7848, 0.6321], ["O", 0.7924, 0.5707, 0.8522], ["O", 0.562, 0.2377, 0.2371], ["O", 0.8746, 0.1242, 0.6908], ["Sc", 0.0464, 0.994, 0.1011], ["Ca", 0.8999, 0.9078, 0.6397], ["O", 0.7324, 0.3624, 0.6672], ["Sc", 0.7416, 0.4574, 0.5048], ["N", 0.095, 0.2728, 0.3572], ["O", 0.4252, 0.1169, 0.9469]]}, "structure_after_r2scan": {"lattice_angstrom": [[11.433, -0.021, 0.039], [-0.021, 11.533, -0.225], [0.039, -0.225, 11.275]], "sites_fractional": [["O", 0.2983, 0.0833, 0.4463], ["O", 0.4738, 0.0207, 0.1971], ["O", 0.5657, 0.0293, 0.4517], ["Sc", 0.413, 0.1812, 0.1327], ["O", 0.4305, 0.8867, 0.9614], ["O", 0.2059, 0.8337, 0.3472], ["Sc", 0.1925, 0.3976, 0.7161], ["Sc", 0.199, 0.6829, 0.4172], ["Sc", 0.6308, 0.0877, 0.2839], ["O", 0.4529, 0.3286, 0.0425], ["Sc", 0.5908, 0.6312, 0.0944], ["O", 0.0136, 0.9525, 0.253], ["N", 0.5046, 0.7546, 0.2014], ["Sc", 0.0509, 0.434, 0.4673], ["Sc", 0.2609, 0.263, 0.4304], ["O", 0.2176, 0.4119, 0.5295], ["Ca", 0.0493, 0.829, 0.8883], ["Sc", 0.5112, 0.3553, 0.3651], ["O", 0.6124, 0.861, 0.6661], ["O", 0.0179, 0.6434, 0.9106], ["Ca", 0.6513, 0.3618, 0.1216], ["Ca", 0.6815, 0.7, 0.7605], ["Sc", 0.5144, 0.2582, 0.8934], ["Sc", 0.8574, 0.6578, 0.995], ["N", 0.8161, 0.8515, 0.4481], ["O", 0.6806, 0.7646, 0.0042], ["Sc", 0.7907, 0.9024, 0.9692], ["O", 0.5402, 0.499, 0.4909], ["O", 0.5329, 0.1788, 0.702], ["N", 0.8007, 0.1033, 0.3527], ["Ca", 0.947, 0.2965, 0.0309], ["O", 0.5578, 0.4165, 0.8192], ["O", 0.0552, 0.7904, 0.6882], ["O", 0.9504, 0.0687, 0.9227], ["Sc", 0.9295, 0.3148, 0.6671], ["O", 0.4274, 0.2702, 0.5036], ["Ca", 0.0749, 0.7617, 0.1893], ["N", 0.0291, 0.6036, 0.3989], ["O", 0.6938, 0.0226, 0.8959], ["Ca", 0.3632, 0.5422, 0.5637], ["O", 0.3735, 0.403, 0.7026], ["O", 0.5065, 0.7757, 0.4633], ["O", 0.3417, 0.5893, 0.3654], ["Sc", 0.8629, 0.5161, 0.2276], ["Sc", 0.1162, 0.5386, 0.0078], ["Ca", 0.3372, 0.7436, 0.0567], ["Ca", 0.7419, 0.1695, 0.5378], ["O", 0.1043, 0.2481, 0.7231], ["O", 0.7454, 0.5408, 0.0905], ["O", 0.9308, 0.849, 0.0585], ["Sc", 0.735, 0.412, 0.8387], ["O", 0.5371, 0.4931, 0.2328], ["Sc", 0.6453, 0.8774, 0.4966], ["Sc", 0.5357, 0.3447, 0.6361], ["O", 0.967, 0.5995, 0.1228], ["O", 0.3791, 0.9523, 0.655], ["Sc", 0.5107, 0.6286, 0.3509], ["Sc", 0.1928, 0.8869, 0.6555], ["N", 0.8901, 0.3457, 0.4832], ["O", 0.8862, 0.3159, 0.8454], ["O", 0.3291, 0.2983, 0.2639], ["O", 0.2766, 0.7346, 0.5772], ["Sc", 0.0553, 0.0946, 0.7587], ["Ca", 0.1175, 0.0185, 0.4058], ["O", 0.1803, 0.9808, 0.8194], ["O", 0.2117, 0.6222, 0.1226], ["O", 0.4662, 0.6499, 0.7297], ["O", 0.4504, 0.587, 0.0032], ["Sc", 0.8031, 0.1465, 0.8551], ["O", 0.0325, 0.4555, 0.6589], ["Ca", 0.3921, 0.9042, 0.3386], ["Sc", 0.4337, 0.0979, 0.5573], ["O", 0.0773, 0.0026, 0.6014], ["Sc", 0.1563, 0.2535, 0.1879], ["O", 0.7983, 0.6163, 0.5978], ["O", 0.1186, 0.3783, 0.0776], ["O", 0.8433, 0.3479, 0.198], ["Sc", 0.9131, 0.2387, 0.3194], ["Sc", 0.8437, 0.9444, 0.291], ["O", 0.1776, 0.8835, 0.045], ["O", 0.7588, 0.5729, 0.3607], ["Sc", 0.8672, 0.6782, 0.4521], ["O", 0.0014, 0.1686, 0.1559], ["Sc", 0.2913, 0.9977, 0.9656], ["O", 0.8463, 0.8153, 0.8232], ["O", 0.7091, 0.9617, 0.1685], ["O", 0.6857, 0.266, 0.9423], ["O", 0.2315, 0.5048, 0.8623], ["O", 0.234, 0.1124, 0.102], ["Sc", 0.557, 0.8901, 0.1001], ["Ca", 0.5241, 0.9918, 0.8096], ["Sc", 0.4125, 0.5242, 0.8392], ["Ca", 0.9553, 0.6217, 0.7262], ["O", 0.6432, 0.3076, 0.46], ["Ca", 0.3492, 0.4763, 0.1552], ["Sc", 0.4413, 0.7882, 0.6306], ["O", 0.7936, 0.5706, 0.8505], ["O", 0.5632, 0.2345, 0.234], ["O", 0.8759, 0.1225, 0.6899], ["Sc", 0.0462, 0.0111, 0.0937], ["Ca", 0.8994, 0.9034, 0.6429], ["O", 0.7337, 0.3631, 0.6673], ["Sc", 0.7426, 0.4542, 0.5045], ["N", 0.0962, 0.2629, 0.3625], ["O", 0.4261, 0.1177, 0.947]]}, "run_times": ["r²SCAN and HSE06 on the channel's crystal in our DFT code (4 atoms): 11 s on 16 vCPUs (Intel Xeon).", "melt, quench and vibrations of the glass with PET-MAD, 6 runs (105 atoms): 922 to 1,402 s each on 4 vCPUs (AMD EPYC, Intel Xeon).", "r²SCAN relaxation of the glass in our DFT code, 6 runs (105 atoms): 171 to 815 s each on 16 vCPUs (AMD EPYC, Intel Xeon).", "levels of the glass in our DFT code, once with HSE06 and twice with dielectric-dependent PBE0, 6 runs (105 atoms): 298 to 610 s each on 16 vCPUs (AMD EPYC, Intel Xeon).", "melt and quench of the insulator on the channel with PET-MAD, 10 runs (291 atoms): 600 to 1,014 s each on 16 vCPUs (AMD EPYC, Intel Xeon).", "r²SCAN relaxation of the stack in our DFT code, 10 runs (381 atoms): 415 to 876 s each on 16 vCPUs (AMD EPYC, Intel Xeon)."]}